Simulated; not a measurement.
{"formula": "SrGdCrO4", "space_group": "I4mm", "property": "effective masses", "method": {"name": "r²SCAN+U without spin–orbit coupling or phonons, as the bare bands' conductivity masses, averaged over each edge's carriers at 300 K", "program": "The DFT code and BoltzTraP2 26.3.1"}, "notes": ["A carrier's mass is the harmonic mean over directions.", "The distance to the next band is the least at one k-point, among the states within 0.1 eV of the edge.", "The masses are averaged over magnetic domains.", "Spin–orbit coupling on its heavy atoms can change the masses markedly.", "The moments are held in their order, which a real crystal may have lost at 300 K. Another order, even of nearly the same energy, can halve or double a heavy mass.", "Values are capped at 50 mₑ. A heavier mass is only rough, and the interpolation's noise can make it far too light.", "These masses can depend strongly on the U, and with the same U two codes differed by a quarter in one of our tests. Real carriers in such a crystal may hop as small polarons, which are left out.", "The remaining notes are on the crystal's structure and ground state.", "In our tests on oxides, the gap in r²SCAN with a U missed measured ones by 0.5 eV on average, and was about as often too wide as too narrow.", "r²SCAN+U can choose the wrong magnetic order, or give one to a crystal that really has none."], "caution": "Some of these results are doubtful; see the notes after them.", "values": {"electron_mass_mₑ": 1.8, "electron_masses_by_direction_mₑ": {"in the ab plane": 1.6, "along c": 2.3}, "electron_density_of_states_mass_mₑ": 1.5, "effective_density_of_conduction_states_at_300_K_per_cm3": 4.5e+19, "distance_to_the_next_conduction_band_of_its_spin_eV": 0.19, "hole_mass_mₑ": 3.4, "hole_masses_by_direction_mₑ": {"in the ab plane": 2.3, "along c": "over 50"}, "hole_density_of_states_mass_mₑ": 6.2, "effective_density_of_valence_states_at_300_K_per_cm3": 3.9e+20, "distance_to_the_next_valence_band_of_its_spin_eV": 0.3}, "structure": {"cell": {"a": 3.823, "c": 12.139}, "sites": [["Sr", "2a", 0, 0, 0], ["Gd", "2a", 0, 0, 0.2824], ["Cr", "2a", 0, 0, 0.6425], ["O", "2a", 0, 0, 0.4687], ["O", "2a", 0, 0, 0.8065], ["O", "4b", 0, 0.5, 0.1527]], "relaxed_in": "r²SCAN+U (U = 1 eV on Cr)", "starting_structure": "a guess, made by putting other elements into a known structure and scaling its cell"}, "ground_state": {"method": "r²SCAN+U", "program": "dft", "energy_above_hull_meV_per_atom": 15, "magnetic_order": "antiferromagnetic"}, "notes_on_the_results": {"notes": ["Holes: 2.29 mₑ in the ab plane and 570 along c, with a harmonic mean of 3.43. Their density-of-states mass, with all bands and valleys, is 6.22 mₑ. At the edge's own wavevector, the next band of its spin lies 0.44 eV lower. Among the states within 0.1 eV of the edge, that vertical distance falls to about 0.30 eV.", "The magnetic cell is twice as large as the crystal's primitive cell. That folds the bands, so the next band can be the same one, brought from another wavevector."], "on_the_method": {"known_error": "We have no test on magnets or on bands as narrow as its holes', whose masses depend strongly on the functional and the U, and whose real carriers often hop as small polarons."}}, "run_times": {"this_property": ["r²SCAN+U single point with band energies, 5 runs (14 atoms, 200 k-points, spin-polarised): from 20 s (bands at 35 k-points) to 78 s (bands at 320 k-points) on 16 vCPUs, summing to 3.4 min.", "BoltzTraP2, band interpolation and Boltzmann transport (14 atoms, 22 bands, 344 irreducible k-points): 11 s on 4 vCPUs (Intel Xeon).", "Together these used 55 vCPU-minutes."]}}